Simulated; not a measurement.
{"formula": "La6PtSn2", "space_group": "P-62m", "property": "surface energy and work function", "of": {"face": "(1 1 -2 0)", "terminations": ["La, with 2 La at 0.31 Å beneath it as cut", "2 La, with PtSn2 at 1.06 Å beneath it as cut"]}, "method": {"name": "r²SCAN on a slab", "program": "dft", "known_error": "In our r²SCAN tests on four faces of Fe and Ni, work functions were 0.25 to 1.0 eV too low, and Fe's mean surface energy matched measurement; other magnets' are untested."}, "notes": ["The slab was started in the crystal's magnetic order, and no other was tried at the face.", "The surface stress is rough: in our test on one face of a metal, it went from 0.8 to 1.9 N/m with the mesh and the thickness.", "The moments are sizes, for each element's outermost atoms, however deep those lie. Each is within a sphere whose radius is about 0.4 of its atom's shortest bond, so a change in that bond at the face changes the value by that alone.", "The cut breaks 15.0 La–La (3.74 to 3.82 Å), 12.0 La–Sn (3.38 to 3.45 Å) and 1.5 La–Pt (3.59 Å) bonds per nm², for the two new faces together.", "The slab's two sides differ, so its energy and stress are their means, and any pair of numbers is in the order of the terminations.", "The slab is bare and stoichiometric. A learned potential (PET-OMat) chose its cut and starting positions, from which r²SCAN relaxed it, with its middle held. A reconstruction may have been missed, and no other thickness was tried.", "The values leave out spin–orbit coupling.", "The remaining notes are on the crystal's structure and ground state.", "r²SCAN can give a metal moments that are too large, or that the real one lacks, and can choose the wrong order."], "caution": "The crystal's structure or ground state is in some doubt; see the notes after the results.", "values": {"mean_surface_energy_J_per_m2": 0.78, "work_function_eV": [2.81, 2.78], "mean_tensile_surface_stress_averaged_over_directions_N_per_m": 1.0, "outer_atoms_move_out_from_slab_middle_A": [{"La": 0.09}, {"La": 0.03}], "moment_within_spheres_of_topmost_atoms_μB": [{"La": 0.03}, {"La": 0.13}], "their_moment_within_spheres_in_the_crystal_μB": [{"La": 0.02}, {"La": 0.12}]}, "structure": {"cell": {"a": 8.725, "c": 4.403}, "sites": [["La", "3f", 0.4105, 0, 0], ["La", "3g", 0.7588, 0, 0.5], ["Pt", "1a", 0, 0, 0], ["Sn", "2d", "1/3", "2/3", 0.5]], "relaxed_in": "r²SCAN", "starting_structure": "a calculated one from the Alexandria database", "slab": {"atoms": 36, "thickness_A": 17.4, "surface_cell": {"a": 4.4, "b": 15.13, "gamma": 90.0}}}, "ground_state": {"method": "r²SCAN", "program": "dft", "energy_above_hull_meV_per_atom": 32, "magnetic_order": "antiferromagnetic", "kind_of_order_is_decided_in_this_method": false}, "notes_on_the_results": {"notes": ["The remaining notes are on the crystal's structure and ground state.", "The magnetic order is undecided, since the lowest states are too close to rank with confidence.", "In its magnetic order, a distortion shifts atoms by up to 0.02 Å, which is averaged out in the structure that is given."]}, "run_times": {"this_property": ["The learned potential PET-OMat, first guess at the structure, which DFT may not use (18 atoms): 9 s on 4 vCPUs (AMD EPYC).", "The learned potential PET-OMat, screening and relaxations of candidate slabs, 3 runs (at most 96 atoms): from 28 s (1 face) to 4.2 min (10 faces) on 16 vCPUs (AMD EPYC), summing to 5.9 min.", "r²SCAN relaxation in a fixed cell, 3 runs (spin-polarised, cell with vacuum): from 4.0 min (18 atoms, 45 k-points, 7 steps) to 21 min (36 atoms, 27 k-points, 9 steps) on 16 vCPUs (AMD EPYC), summing to 43 min.", "r²SCAN single point, 6 runs (spin-polarised): from 2.7 min (18 atoms, 91 k-points, cell with vacuum) to 16 min (36 atoms, 52 k-points, cell with vacuum) on 16 vCPUs (AMD EPYC), summing to 40 min.", "r²SCAN relaxation in a fixed cell, with its SCF unconverged (72 atoms, 18 k-points, spin-polarised, cell with vacuum): 2.1 h on 32 vCPUs (AMD EPYC).", "r²SCAN relaxation in a fixed cell, with its SCF unconverged (54 atoms, 15 k-points, spin-polarised, cell with vacuum): 5.1 h on 16 vCPUs (Intel Xeon).", "r²SCAN relaxation in a fixed cell, out of memory, 2 runs (spin-polarised, cell with vacuum): 4 s (54 atoms, 15 k-points) and 7 s (72 atoms, 18 k-points) on 32 vCPUs (Intel Xeon).", "r²SCAN relaxation in a fixed cell, unfinished (72 atoms, 18 k-points, spin-polarised, cell with vacuum): 5.0 h on 32 vCPUs (Intel Xeon).", "r²SCAN relaxation in a fixed cell, unfinished (54 atoms, 15 k-points, spin-polarised, cell with vacuum): 10 h on 16 vCPUs (AMD EPYC).", "Together these used 493 vCPU-hours.", "These runs were for 5 cuts of its faces together."]}}